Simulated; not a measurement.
{"material": "amorphous SiO₂/largely crystalline HfO₂ with an oxide layer of Tm, at 10.9×10¹⁴ cations/cm²", "family": "thinner and thicker dipole layers between amorphous silica and largely crystalline hafnia", "design": {"dopant": "Tm", "codopant": null, "share": 50, "cations": 12}, "added_cations_1e14_per_cm2": {"Tm": 10.88}, "method": "Learned potentials made this structure. NEP89 quenched the two films, and PET-MAD relaxed them, and then, with every mass set to 25 u, melted the middle of the stack at 5000 K, held it at 3200 K for 4.5 ps, cooled it to 1400 K in 9 ps and then to 100 K, and relaxed it. r²SCAN in our DFT code at 500 eV (PAW, Γ point, dipole correction) then relaxed it for up to 12 steps, towards 0.12 eV/Å. Atoms tagged 0 stayed where the potentials put them, and those tagged 2 moved as one body. The undoped stacks' and crystalline oxides' values were calculated beforehand in our DFT code, with the same PAW files. A threshold shift is the vacuum step of a blank, which is the same stack with a layer of HfO₂, less this stack's. The learned potential is poor for open 4f shells, so it melted Lu in place of Tm, and only the DFT relaxation tells the two apart. There Tm is trivalent, with its 4f electrons held in the core, so their levels are left out of the gap. The blank's layer has as many cations as this one. What HSE06 adds to the blank is taken from a blank with eight. No cell was tested for whether bonds still join the silica to the hafnia.", "check_against_measurements": "At this dose the method failed its check. With La, Al and Y, mean shifts from the blank were 0.37 V off, where predicting no shift gives 0.29, though the three came out in the measured order. From the stack with no layer, which wasn't the check's zero, they were 0.20 V off. The measured values were interpolated or scaled from other doses, and the other elements and quantities are unchecked at this one. No measured shift was compared for Tm.", "limits": "There is no silicon channel, gate metal or fixed charge, and the layer was put at the interface by hand. The potentials have no explicit long-range electrostatics. PET-MAD's energies favour large dipoles more than r²SCAN's do, so it probably exaggerates differences between layers. The slab's free faces can set its gap. The melt's height is fixed by an assumed volume for each oxide, which the added thickness mostly repeats.", "note": "This is one small glass. Its step scatters from glass to glass by 0.6 to 1.2 V, depending on the layer, so only the mean of many is a prediction. A state's shares are as our DFT code divides it among the atoms, and another division would give other shares.", "caution": "Some of these results are doubtful; see the notes after them.", "zero_of_the_shifts": "The blank only adds HfO₂ to HfO₂, which should shift nothing, yet its vacuum step lies 0.41 ± 0.05 V from that of the stack with no layer, for an unknown cause. So the zero of these shifts is unsure by about that much, and those from the blank were mostly more negative than the measured ones. This layer's mean shift is negative from the blank and positive from the stack with no layer, so the calculation doesn't show which way it moves a threshold.", "threshold_shift_of_all_cells_V": {"mean": -0.392, "standard_error": 0.08, "cells": 128, "mean_from_the_stack_with_no_layer": 0.018}, "r2SCAN": {"vacuum_step_hafnia_less_silica_eV": -1.762, "slab_gap_eV": 3.184, "highest_filled_state_shares": {"Si": 0.0, "O": 0.92, "Hf": 0.01, "Tm": 0.07}, "lowest_empty_state_shares": {"Si": 0.0, "O": 0.4, "Hf": 0.6, "Tm": 0.0}, "threshold_shift_V": 0.308, "largest_force_left_eV_per_angstrom": 0.073, "dopants": {"Tm": {"effective_coordination_number": 4.99, "oxygen_bond_angstrom": 2.188, "share_of_its_oxygens_on_Si": 0.54, "share_of_its_oxygens_on_Hf": 0.32}}, "Si_O_Si_bridges": 39, "oxygens_on_one_Si": 18, "O_O_bonds": 0}, "structure_from_the_learned_potentials": {"cell_angstrom": [10.5, 10.5, 31.0], "elements": "Si O O O O Si O Si O O O O O O O O Si O O O O Si Si O Si Si Si Si O O O O O O O O O Si O O O Si Si O O O Si O Si Si Si Si O O Si O O O O O O O Si Si O O Si Si O Si O O O O O O O Hf O O O O O O Hf Hf Hf Hf Hf Hf Hf O O Hf Hf Hf Hf Hf Hf Hf Hf Hf Hf O O O O O Hf O O O Hf O O Hf O O O O O O O O O O O O O Hf O O Hf O O O O O Hf O O O O O Tm O O Tm Tm O O Tm O Tm O Tm O Tm O O Tm O Tm O O Tm Tm O O O Tm O O O", "tags": "000001100110010111111111100010001000000110111110011101001001010011111110221112121112121112222121111112212212211121221112221222122211222211122112111111111111111111111111111111", "positions_angstrom": [[9.438, 1.567, 7.614], [3.667, 6.087, 7.774], [10.252, 8.343, 5.994], [7.912, 2.169, 7.767], [0.241, 3.894, 8.896], [8.846, 0.693, 12.368], [2.04, 3.888, 12.705], [0.986, 3.529, 7.522], [6.335, 0.138, 7.529], [6.198, 6.345, 12.274], [5.685, 0.698, 12.629], [3.45, 8.221, 9.297], [4.907, 9.695, 5.637], [1.423, 2.164, 10.74], [9.073, 8.654, 8.493], [2.142, 1.313, 13.102], [1.451, 5.348, 12.307], [6.097, 3.382, 12.709], [0.693, 5.254, 10.927], [7.956, 3.755, 14.808], [8.11, 1.515, 11.267], [6.366, 7.314, 10.977], [8.534, 2.285, 15.17], [2.527, 6.574, 12.254], [9.975, 4.871, 9.921], [6.342, 1.71, 7.884], [2.511, 9.424, 8.707], [1.383, 8.343, 6.197], [7.962, 9.817, 12.675], [2.467, 2.821, 7.645], [5.47, 8.047, 7.577], [5.261, 2.635, 7.068], [9.891, 2.598, 15.963], [9.355, 0.16, 6.834], [1.267, 4.969, 6.848], [10.402, 2.577, 6.758], [9.43, 6.233, 9.234], [3.481, 10.419, 6.049], [10.253, 1.352, 9.008], [1.713, 10.228, 9.864], [5.445, 6.651, 9.801], [2.72, 5.62, 6.527], [6.935, 0.867, 17.486], [8.711, 4.253, 10.64], [5.96, 2.038, 9.395], [5.67, 8.723, 11.551], [2.792, 1.661, 14.552], [7.583, 8.795, 6.249], [6.082, 9.27, 6.714], [5.056, 2.173, 12.85], [6.337, 9.729, 12.726], [9.287, 7.724, 9.833], [2.229, 6.995, 5.764], [2.825, 0.28, 15.423], [9.071, 9.065, 6.905], [2.196, 9.582, 5.479], [1.845, 2.615, 15.358], [1.453, 8.596, 7.803], [3.56, 4.339, 5.861], [7.816, 7.722, 10.542], [3.37, 10.364, 7.689], [10.359, 8.071, 10.996], [4.518, 7.212, 8.586], [3.714, 2.834, 6.548], [2.125, 5.093, 16.321], [0.478, 5.886, 13.513], [2.605, 9.167, 15.119], [2.377, 2.456, 11.974], [8.972, 1.436, 13.811], [0.587, 0.839, 10.294], [3.956, 2.43, 11.656], [3.457, 1.497, 5.618], [0.276, 9.835, 23.495], [3.78, 2.061, 23.703], [2.14, 8.708, 21.742], [5.606, 5.972, 21.44], [6.257, 9.895, 17.215], [7.279, 0.589, 25.084], [3.799, 3.548, 19.895], [7.275, 9.835, 23.497], [3.757, 6.245, 19.768], [7.968, 1.062, 18.732], [1.976, 3.457, 21.793], [5.527, 6.996, 25.515], [7.296, 4.771, 21.361], [3.778, 0.587, 25.082], [9.028, 2.18, 20.087], [7.248, 9.896, 21.44], [2.05, 7.408, 20.1], [2.027, 8.426, 23.979], [9.028, 3.179, 23.999], [9.026, 4.553, 25.468], [2.028, 1.739, 25.519], [9.037, 7.442, 20.105], [5.527, 8.426, 23.979], [0.282, 10.137, 21.328], [2.0, 2.226, 20.11], [5.398, 2.324, 19.982], [5.602, 7.3, 19.849], [3.803, 4.894, 21.402], [3.796, 10.063, 21.349], [7.276, 5.846, 25.094], [3.776, 5.846, 25.093], [5.516, 3.453, 21.844], [9.026, 6.995, 25.514], [5.526, 9.8, 25.446], [9.066, 7.54, 18.073], [2.025, 4.553, 25.468], [5.528, 3.178, 24.0], [0.286, 8.757, 19.843], [7.249, 8.616, 19.921], [2.034, 0.686, 21.605], [0.277, 5.845, 25.092], [3.994, 8.845, 19.654], [3.775, 4.586, 23.514], [0.278, 0.589, 25.082], [3.673, 0.989, 19.761], [0.271, 1.084, 19.817], [9.062, 8.7, 21.829], [0.276, 4.587, 23.513], [5.527, 4.554, 25.468], [7.278, 4.588, 23.513], [5.725, 0.713, 21.173], [0.277, 2.064, 23.704], [9.03, 9.798, 25.447], [2.026, 6.995, 25.512], [7.421, 6.038, 19.612], [3.777, 7.309, 23.697], [0.276, 7.309, 23.696], [9.027, 8.425, 23.979], [8.982, 5.972, 21.619], [5.469, 8.707, 21.842], [2.029, 3.178, 23.999], [9.028, 1.738, 25.521], [7.277, 7.309, 23.696], [7.279, 2.064, 23.705], [8.988, 3.406, 21.857], [9.929, 5.06, 16.938], [0.227, 4.87, 21.464], [5.53, 1.738, 25.522], [2.028, 9.8, 25.448], [7.234, 3.334, 19.869], [8.865, 0.69, 21.424], [3.772, 9.834, 23.494], [1.043, 4.9, 18.177], [4.306, 2.201, 14.3], [1.119, 8.542, 15.244], [6.134, 8.142, 15.982], [8.077, 5.874, 17.409], [1.972, 10.12, 17.802], [5.815, 8.93, 14.024], [0.298, 8.744, 17.412], [1.929, 7.116, 18.08], [7.041, 3.1, 10.755], [5.548, 1.633, 18.033], [4.01, 10.269, 17.948], [2.868, 8.897, 13.523], [4.36, 7.392, 13.126], [7.431, 1.479, 16.067], [1.763, 2.8, 18.214], [3.584, 6.458, 16.864], [10.306, 0.292, 11.654], [0.85, 1.293, 16.94], [0.307, 6.211, 19.87], [4.829, 6.289, 14.87], [0.51, 4.359, 15.208], [0.91, 8.02, 12.852], [7.488, 6.582, 15.53], [2.04, 5.978, 21.616], [3.758, 8.532, 16.116], [6.637, 5.205, 14.104], [9.856, 10.404, 16.843], [0.047, 3.64, 19.866], [5.585, 6.959, 17.791]]}, "structure_after_r2SCAN": {"cell_angstrom": [10.5, 10.5, 31.0], "elements": "Si O O O O Si O Si O O O O O O O O Si O O O O Si Si O Si Si Si Si O O O O O O O O O Si O O O Si Si O O O Si O Si Si Si Si O O Si O O O O O O O Si Si O O Si Si O Si O O O O O O O Hf O O O O O O Hf Hf Hf Hf Hf Hf Hf O O Hf Hf Hf Hf Hf Hf Hf Hf Hf Hf O O O O O Hf O O O Hf O O Hf O O O O O O O O O O O O O Hf O O Hf O O O O O Hf O O O O O Tm O O Tm Tm O O Tm O Tm O Tm O Tm O O Tm O Tm O O Tm Tm O O O Tm O O O", "tags": "000001100110010111111111100010001000000110111110011101001001010011111110221112121112121112222121111112212212211121221112221222122211222211122112111111111111111111111111111111", "positions_angstrom": [[9.438, 1.567, 7.614], [3.667, 6.087, 7.774], [10.252, 8.343, 5.994], [7.912, 2.169, 7.767], [0.241, 3.894, 8.896], [8.725, 0.74, 12.25], [1.838, 3.7, 12.806], [0.986, 3.529, 7.522], [6.335, 0.138, 7.529], [6.252, 6.245, 12.158], [5.538, 0.615, 12.61], [3.45, 8.221, 9.297], [4.907, 9.695, 5.637], [1.461, 2.118, 10.737], [9.073, 8.654, 8.493], [2.287, 1.12, 13.05], [1.42, 5.212, 12.319], [6.192, 3.248, 12.718], [0.757, 5.238, 10.891], [7.636, 3.652, 15.237], [7.977, 1.44, 11.07], [6.402, 7.282, 10.918], [8.347, 2.179, 15.14], [2.571, 6.348, 12.308], [9.999, 4.877, 9.925], [6.342, 1.71, 7.884], [2.511, 9.424, 8.707], [1.383, 8.343, 6.197], [7.893, 9.863, 12.652], [2.467, 2.821, 7.645], [5.47, 8.047, 7.577], [5.261, 2.635, 7.068], [9.763, 2.369, 15.857], [9.355, 0.16, 6.834], [1.267, 4.969, 6.848], [10.402, 2.577, 6.758], [9.43, 6.233, 9.234], [3.481, 10.419, 6.049], [10.253, 1.352, 9.008], [1.694, 10.204, 9.867], [5.467, 6.615, 9.757], [2.72, 5.62, 6.527], [6.847, 0.598, 17.309], [8.784, 4.236, 10.716], [5.9, 2.041, 9.374], [5.665, 8.664, 11.493], [2.886, 1.413, 14.55], [7.583, 8.795, 6.249], [6.082, 9.27, 6.714], [5.045, 2.135, 12.856], [6.278, 9.68, 12.69], [9.308, 7.73, 9.818], [2.229, 6.995, 5.764], [3.264, 0.008, 15.275], [9.071, 9.065, 6.905], [2.196, 9.582, 5.479], [1.743, 2.093, 15.377], [1.453, 8.596, 7.803], [3.56, 4.339, 5.861], [7.845, 7.736, 10.534], [3.37, 10.364, 7.689], [10.383, 8.072, 10.965], [4.518, 7.212, 8.586], [3.714, 2.834, 6.548], [2.234, 4.717, 16.125], [0.426, 5.755, 13.488], [2.705, 8.981, 14.981], [2.382, 2.35, 12.0], [8.737, 1.663, 13.612], [0.575, 0.827, 10.287], [3.953, 2.554, 11.696], [3.457, 1.497, 5.618], [0.222, 9.545, 23.242], [3.727, 1.771, 23.45], [2.096, 8.398, 21.501], [5.562, 5.695, 21.205], [6.162, 9.631, 17.13], [7.225, 0.299, 24.83], [3.758, 3.246, 19.696], [7.221, 9.544, 23.243], [3.735, 5.935, 19.482], [7.902, 0.804, 18.529], [1.877, 3.16, 21.547], [5.473, 6.705, 25.261], [7.251, 4.495, 21.118], [3.725, 0.297, 24.829], [8.961, 1.92, 19.882], [7.212, 9.6, 21.188], [2.028, 7.128, 19.848], [1.974, 8.136, 23.726], [8.974, 2.889, 23.746], [8.972, 4.263, 25.215], [1.975, 1.449, 25.266], [8.988, 7.126, 19.829], [5.474, 8.135, 23.726], [0.211, 9.836, 21.054], [1.995, 1.928, 19.902], [5.359, 2.037, 19.769], [5.586, 7.006, 19.599], [3.777, 4.624, 21.155], [3.748, 9.746, 21.095], [7.223, 5.555, 24.84], [3.723, 5.556, 24.84], [5.473, 3.168, 21.61], [8.973, 6.704, 25.261], [5.472, 9.51, 25.193], [9.023, 7.152, 17.83], [1.972, 4.263, 25.215], [5.475, 2.887, 23.747], [0.26, 8.478, 19.56], [7.211, 8.324, 19.671], [1.958, 0.364, 21.351], [0.223, 5.555, 24.839], [3.915, 8.547, 19.398], [3.722, 4.295, 23.261], [0.224, 0.299, 24.829], [3.629, 0.691, 19.54], [0.212, 0.821, 19.52], [9.022, 8.407, 21.566], [0.223, 4.297, 23.26], [5.473, 4.264, 25.214], [7.224, 4.297, 23.26], [5.688, 0.413, 20.929], [0.224, 1.774, 23.45], [8.976, 9.508, 25.194], [1.972, 6.705, 25.259], [7.379, 5.728, 19.382], [3.724, 7.019, 23.444], [0.223, 7.018, 23.442], [8.974, 8.134, 23.726], [8.936, 5.684, 21.384], [5.424, 8.414, 21.584], [1.976, 2.888, 23.746], [8.975, 1.447, 25.268], [7.223, 7.018, 23.443], [7.226, 1.773, 23.452], [8.936, 3.113, 21.632], [10.04, 4.855, 16.626], [0.17, 4.584, 21.208], [5.477, 1.448, 25.268], [1.975, 9.51, 25.194], [7.176, 3.051, 19.645], [8.83, 0.396, 21.188], [3.719, 9.544, 23.241], [1.051, 4.644, 17.968], [4.282, 2.226, 14.301], [1.164, 8.46, 15.037], [6.211, 7.921, 15.858], [8.089, 5.424, 17.076], [1.88, 9.856, 17.433], [5.803, 8.812, 13.959], [0.239, 8.361, 17.12], [1.906, 6.816, 17.823], [7.018, 3.15, 10.672], [5.485, 1.417, 17.81], [3.921, 10.042, 17.673], [2.92, 8.74, 13.375], [4.401, 7.242, 13.022], [7.338, 1.126, 15.857], [1.726, 2.56, 18.068], [3.639, 6.141, 16.704], [10.228, 0.365, 11.632], [0.528, 1.004, 17.003], [0.285, 5.946, 19.652], [4.925, 6.091, 14.733], [0.641, 3.978, 15.004], [0.927, 7.895, 12.823], [7.613, 6.447, 15.315], [2.019, 5.679, 21.35], [3.763, 8.202, 15.964], [6.67, 5.074, 13.986], [9.678, 9.998, 16.67], [-0.136, 3.418, 19.573], [5.626, 6.657, 17.575]]}, "notes_on_the_results": {"known_limit": "Where our DFT code holds a lanthanide's 4f shell in the core, it uses pslibrary's PAW files with an added f projector. That projector was set by agreement with VASP, so a repeat in VASP isn't wholly independent. "}, "run_times": ["melt and quench of 2 cells with the learned potential PET-MAD, 64 runs (174 atoms): 3,238 to 5,021 s each on 4 vCPUs (AMD EPYC).", "r²SCAN relaxation in our DFT code, 128 runs (174 atoms): 156 to 1,093 s each on 16 vCPUs (AMD EPYC, Intel Xeon).", "HSE06 single point in our DFT code, 4 runs (174 atoms): 609 to 1,750 s each on 16 vCPUs (AMD EPYC, Intel Xeon)."]}